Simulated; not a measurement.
{"formula": "Zr4In2N", "space_group": "I4_1/amd", "property": "electric field gradients and quadrupole couplings", "method": {"name": "r²SCAN", "program": "dft", "known_error": "In our tests on 74 crystals, 83 quadrupole couplings of various elements lay typically 10% from the measured ones, and within 25% four times in five, though small ones can be far off."}, "notes": ["The gradients are for atoms at rest. Vzz is the tensor's principal value of largest size. A coupling is the size of eQVzz/h, for the isotope's tabulated quadrupole moment Q (Stone, IAEA, INDC(NDS)-0833, 2021). A site's number counts its element's sites in the structure's order.", "Spin–orbit coupling is left out, which can move the gradients at and beside In. In our tests it moved some heavy elements' by next to nothing, and Bi's in Bi₂Se₃ by over half."], "caution": "Some of these results are doubtful; see the notes after them.", "structure": {"origin_choice": 2, "cell": {"a": 4.411, "c": 28.132}, "sites": [["Zr", "8e", 0, 0.25, 0.1235], ["Zr", "8e", 0, 0.25, 0.792], ["In", "8e", 0, 0.25, 0.294], ["N", "4a", 0, 0.75, 0.125]], "relaxed_in": "r²SCAN", "starting_structure": "a calculated one, made by putting other elements into a structure from the Materials Project or the Crystallography Open Database and relaxing it with the learned potential PET-OMat"}, "values": {"sites": {"Zr1": {"Vzz_1e21_V_per_m2": -16.7, "asymmetry": 0.45, "isotope": "91Zr", "quadrupole_coupling_size_MHz": 71.0, "highest_NQR_line_MHz": 20.5}, "Zr2": {"Vzz_1e21_V_per_m2": -7.03, "asymmetry": 0.5, "isotope": "91Zr", "quadrupole_coupling_size_MHz": 29.9, "highest_NQR_line_MHz": 8.59}, "In": {"Vzz_1e21_V_per_m2": 7.25, "asymmetry": 0.93, "Vzz_axis": "along c", "isotope": "115In", "quadrupole_coupling_size_MHz": 135, "highest_NQR_line_MHz": 20.9}, "N": {"Vzz_1e21_V_per_m2": 2.46, "asymmetry": 0.0, "isotope": "14N", "quadrupole_coupling_size_MHz": 1.22, "highest_NQR_line_MHz": 0.913}}}, "ground_state": {"method": "r²SCAN", "program": "dft", "energy_above_hull_meV_per_atom": 52, "magnetic_order": "none"}, "notes_on_the_results": {"notes": ["By Löwdin's projections, In's p orbital along the axis of Vzz holds 0.78 electrons, and the two across it 0.88 each on average. These counts move charge from anions to cations, so they compare only between sites with like neighbours, and to about 0.03 electron. In our tests an imbalance of under 0.2 electron followed the gradient poorly.", "At Zr1, Zr2 and N, a coarser mesh of k-points may change the gradient by up to a quarter, or by 0.04 × 10²¹ V/m² where it is small.", "Where the asymmetry is near 1, Vzz's sign and axis say little."]}, "run_times": {"this_property": ["r²SCAN single point with electric field gradients (14 atoms, 675 k-points): 13 s on 16 vCPUs (AMD EPYC).", "r²SCAN single point with electric field gradients (14 atoms, 324 k-points): 23 s on 4 vCPUs (AMD EPYC).", "r²SCAN single point (14 atoms, 324 k-points): 41 s on 4 vCPUs (AMD EPYC).", "Together these used 7.7 vCPU-minutes."]}}